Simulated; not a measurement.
{"formula": "Rh4ZnIn3", "space_group": "P4/mmm", "property": "relaxed structure and formation energy", "method": {"name": "r²SCAN", "program": "dft", "known_error": "On alloys and other crystals with few anions or none in our tests, it missed measured formation enthalpies by 0.05 eV per atom and volumes by 1.5% on average. Its competing phases and elements may have used any of our builds. Put on one zero, their energies agreed within 0.13 meV per atom in nine of ten, but about one magnetic run in fifty ended in another state."}, "notes": ["A learned potential took the relaxation's first steps, and DFT finished it. No distortion of lower symmetry was looked for, except any that an order of spins or orbitals brings, so the crystal may be unstable against one.", "The hull is built from a list of measured and predicted phases of these elements, in the same method. Most of those were relaxed by a learned potential and then loosely by DFT, which in a few left the potential's cell as it was.", "In our tests the cohesive energies of 22 transition metals missed by 0.4 eV per atom on average, and a compound carries its elements' errors in proportion.", "The states at the Fermi level are averaged over about 0.1 eV.", "A label such as Rh1 counts that element's sites, in the structure's order.", "The formation energy is relative to fcc Rh, hcp Zn and tetragonal In.", "Our list of phases has no other structure of this formula, so none was compared."], "values": {"formation_energy_eV_per_atom": -0.517, "energy_above_hull_meV_per_atom": 0, "cohesive_energy_eV_per_atom": 4.32, "band_gap_eV": 0.0, "states_at_fermi_level_per_eV_per_atom": 0.21, "unenhanced_sommerfeld_coefficient_mJ_per_K2_per_mol_of_atoms": 0.5, "density_g_per_cm3": 10.9, "volume_Å3_per_atom": 15.64, "magnetic_order": "none", "dimensions_of_bonding": 3, "is_polar": false, "nearest_neighbours_Å": {"Rh–Zn": 2.65, "Rh–In": 2.73}, "neighbours": {"Rh1": "4 Zn at 2.65 Å, 4 In at 2.73 Å and 6 Rh (1 at 2.86, 4 at 3.16 and 1 at 3.23 Å)", "Rh2": "8 In (4 at 2.76 and 4 at 2.78 Å) and 6 Rh (4 at 3.16 and 2 at 3.23 Å)", "Zn": "8 Rh at 2.65 Å and 2 In at 3.00 Å", "In1": "8 Rh at 2.76 Å and 4 In at 3.16 Å", "In2": "8 Rh (4 at 2.73 and 4 at 2.78 Å), 1 Zn at 3.00 Å and 4 In at 3.16 Å"}, "shortest_distances_of_other_pairs_Å": {"Zn–Zn": 3.16}, "lowest_mixture_of_other_formulas": [{"formula": "Rh5ZnIn4", "space_group": "P4/mmm", "share_of_atoms": 0.625, "formation_energy_eV_per_atom": -0.516, "structure_is_from": "Alexandria"}, {"formula": "Rh3ZnIn2", "space_group": "P4/mmm", "share_of_atoms": 0.375, "formation_energy_eV_per_atom": -0.516, "structure_is_from": "Alexandria"}], "energy_above_that_mixture_meV_per_atom": -1}, "structure": {"cell": {"a": 3.158, "c": 12.552}, "sites": [["Rh", "2g", 0, 0, 0.1139], ["Rh", "2g", 0, 0, 0.3713], ["Zn", "1c", 0.5, 0.5, 0], ["In", "1d", 0.5, 0.5, 0.5], ["In", "2h", 0.5, 0.5, 0.2392]], "relaxed_in": "r²SCAN", "before_relaxation": {"source": "a calculated one from the Alexandria database", "space_group": "P4/mmm", "cell": {"a": 3.19, "c": 12.686}, "sites": [["Rh", "2g", 0, 0, 0.1141], ["Rh", "2g", 0, 0, 0.3714], ["Zn", "1c", 0.5, 0.5, 0], ["In", "1d", 0.5, 0.5, 0.5], ["In", "2h", 0.5, 0.5, 0.2394]]}}, "notes_on_the_results": {"notes": ["The relaxed crystal is itself among the listed phases, one from Alexandria.", "No lower state came from starting with parallel spins."]}, "run_times": {"relaxation_and_ground_state": ["The learned potential PET-MAD, first guess at the structure, which DFT may not use (8 atoms): 15 s on 4 vCPUs (AMD EPYC).", "r²SCAN single point, 5 runs (8 atoms): from 7 s (256 k-points, light settings) to 16 s (676 k-points) on 4 vCPUs (AMD EPYC), summing to 55 s.", "r²SCAN relaxation (8 atoms, 288 k-points, 4 steps): 14 s on 4 vCPUs (AMD EPYC).", "r²SCAN single point with band energies (8 atoms, 392 k-points, bands at 198 k-points): 8 s on 16 vCPUs (AMD EPYC).", "Together these used 7.7 vCPU-minutes."]}}